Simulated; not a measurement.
{"film": "amorphous In–Ga oxide (In:Ga = 1:1)", "defect": "one added H", "method": "Plane-wave PAW DFT in VASP 6.6.1, with the potentials In_d, Ga_d_GW, Zn, O and H, at 450 eV, in a periodic amorphous cell of about 72 metal atoms, made self-consistent at the one k-point (¼, ¼, ¼). Each run begins with a rough one in PBEsol, which in a charged cell gives a BRMIX warning, as it starts from neutral atoms. Every run is a single point at a structure that r²SCAN relaxed in our DFT code, in a cell that a learned potential had quenched. A defect's structure is a minimum from a search about one site. It needn't be the lowest there, nor its charge the stable one. The cell has one defect for about 100 O, and a uniform background cancels any charge. Its O are matched to the perfect film's by the least movement, which also names any vacant site, and a distance from the defect is from the nearest of that site and its H. r²SCAN and LAK are meta-GGAs, and HSE06 is a screened hybrid. A quadrupole coupling, as NMR sees it, is C_Q = eQV_zz/h, where V_zz is the largest principal value in size of the electric field gradient at the nucleus, with the atoms at rest and no spin. η is that tensor's asymmetry, from 0 to 1, and near 1 the sign of C_Q means little. Q is 2.85783 for ²H, −25.58 for ¹⁷O, 772 for ¹¹⁵In, 107 for ⁷¹Ga and 122 for ⁶⁷Zn, in mb (Pyykkö, Mol. Phys. 116, 1328, 2018), the last good to 8%. The cores are frozen, so their polarisation is left out. The atoms described are any H, any hydroxyl's O, the nearest metal to any H on metal and, where electrons are trapped, the nearby metal or pair of metals whose spheres gain most s electrons in r²SCAN. Beside an H, those must also match the metals that hold the electrons in our DFT code. If that leaves no O or no metal, the most changed one is added, which is that within 4 Å whose 1s level the defect moves most, up or down. In, Ga and Zn count as bonded to O within 2.65, 2.35 and 2.5 Å, and to H within 2.45, 2.2 and 2.25, and H to O within 1.3.", "film's_making": "The film is modelled by 8 cubic, periodic and stoichiometric cells of 180 atoms, with no surface and no hydrogen of their own. A learned potential cooled each from a melt, at 10 K/ps from 1,900 to 700 K, at no pressure. r²SCAN relaxed the cells to zero pressure, though a cube keeps a shear stress of about 1 GPa, and aged them: it put a vacancy (neutral, and +2) or a proton at each O, or a hydride beside each metal atom, relaxed, undid that and relaxed again, and kept any form that was over 0.04 eV lower with no O–O or metal–metal bond. A wider search can still find lower ones. A sputtered or ALD film isn't made so, and its structure may differ.", "known_errors": "Against PySCF's r²SCAN with all electrons in 11 small molecules, the gradients at In, Ga and Zn were on average 10 to 12% too small with the usual potentials, and 2 to 4% with semicore ones, which free the next s and p shells. With either they were about 4% too small at O, and 3% too large at H. In four cells of amorphous InGaZnO₄, semicore potentials raised In's by 10%, Ga's by 9% and Zn's by 4%. No value here is corrected for that. In five defects' cells with the usual potentials, a cutoff of 600 eV or four k-points moved an element's in r²SCAN by under 1% on average. No larger cell was tried, and no second code has repeated a film.", "lab_check": "Against seven measured couplings of Zn, Ga and O in crystalline oxides and hydroxides, r²SCAN's median miss was 20%, which misses our bar of 15%, LAK's 20% and HSE06's 18%. r²SCAN's were 20 to 26% too small at three Ga, 43% at the one Zn, and up to 17% too large at three O. With semicore potentials, which we tried afterwards, its median miss was 18%. We found none at In or H, or in a film.", "series": "Quadrupole couplings: added H atoms in amorphous In–Ga oxide (In:Ga = 1:1)", "cell": {"name": "cell 4, site 108", "atoms_with_no_defect": "In36 Ga36 O108", "side_Å": 13.31, "film's_density_g/cm³": 6.02}, "charge": "−1", "hydrogen_is": "H on metal", "atoms_within_4_Å_of_the_defect_or_described_below,_by_their_numbers_in_this_cell,_xyz_in_Å": "H 180: 0.00 0.00 0.00; Ga 65: -0.41 1.60 -0.39; In 6: 0.13 -1.72 1.00; O 118: -2.09 0.88 -1.00; O 142: 1.63 1.94 -0.26; O 144: 2.00 -0.96 1.34; Ga 63: 2.43 0.76 0.90; O 81: -0.90 2.15 1.42; O 157: 0.08 1.34 -2.63; O 108: 0.45 -2.79 -0.86; O 173: 2.49 -0.61 -1.56; O 169: -1.00 -0.68 2.78; O 174: -1.86 -2.26 0.81; In 18: -3.12 -0.94 -0.36; In 1: -1.53 0.00 -2.93; Ga 53: 1.72 -2.21 -2.01; O 84: 1.95 1.58 2.54; O 73: -0.69 3.34 -1.06; O 79: -2.03 -2.00 -2.16; O 154: 0.55 -1.21 -3.40; Ga 37: 0.32 2.38 2.81; In 4: 1.91 0.54 -3.15; O 94: -3.61 0.26 1.41", "about_this_form": ["This form came from a search for H on metal, which usually isn't the lowest at this charge: in r²SCAN a hydroxyl beside a metal–metal bond is often lower."], "nuclei": [{"nucleus": "²H of atom 180", "is": "an H on metal", "neighbours_(and_how_many_O_each_metal_has)": "Ga at 1.70 Å (5 O), In at 2.00 Å (5 O); nearest O at 2.48 and 2.55 Å", "C_Q_MHz": {"r²SCAN": 0.072, "LAK": 0.075, "HSE06": 0.075}, "η": {"r²SCAN": 0.05, "LAK": 0.06, "HSE06": 0.04}}, {"nucleus": "¹⁷O of atom 118", "is": "the most changed O within 4 Å", "neighbours_(and_how_many_O_each_metal_has)": "Ga at 1.93 Å (5 O), In at 2.18 Å (6 O), In at 2.19 Å (7 O), In at 2.36 Å (6 O)", "from_the_defect_Å": 2.48, "in_the_perfect_film": "Ga at 1.86 Å (5 O), In at 2.28 Å (6 O), In at 2.34 Å (7 O), In at 2.35 Å (6 O)", "moved_from_there_Å": 1.58, "in_the_perfect_film_in_r²SCAN": {"C_Q_MHz": 4.0, "η": 0.66}, "C_Q_MHz": {"r²SCAN": -1.66, "LAK": 1.56, "HSE06": -1.73}, "η": {"r²SCAN": 0.9, "LAK": 0.94, "HSE06": 0.83}}, {"nucleus": "⁷¹Ga of atom 65", "is": "the nearest metal to an H on metal", "neighbours": "O at 1.89, 1.93, 1.95, 2.07 and 2.31 Å; H at 1.70 Å; nearest metal In at 3.21 Å", "from_the_defect_Å": 1.7, "in_the_perfect_film": "O at 1.86, 1.86, 1.91, 1.94 and 2.22 Å; nearest metal Ga at 3.16 Å", "moved_from_there_Å": 0.21, "in_the_perfect_film_in_r²SCAN": {"C_Q_MHz": -19.2, "η": 0.26}, "C_Q_MHz": {"r²SCAN": -17.8, "LAK": -18.1, "HSE06": -18.0}, "η": {"r²SCAN": 0.91, "LAK": 0.91, "HSE06": 0.93}}], "other_atoms_within_4_Å": {"columns": "the atom (and its neighbours), its distance from the defect in Å, C_Q in MHz in the perfect film in r²SCAN, the same here in r²SCAN, LAK and HSE06, and η here in r²SCAN", "rows": ["In 6 (5 O and 1 H, was 6 O) 2.00 -394 -335 -333 -355 0.26", "O 142 (InGa2) 2.55 6.74 6.53 6.14 6.74 0.32", "O 144 (In2Ga) 2.60 5.51 4.76 4.38 5.00 0.27", "Ga 63 (4 O) 2.70 18.4 22.3 22.3 22.8 0.97", "O 81 (Ga3) 2.73 5.86 5.64 5.31 5.82 0.22", "O 157 (In3Ga) 2.95 1.62 1.87 1.65 2.06 0.49", "O 108 (InGa2) 2.96 5.36 5.29 4.94 5.49 0.14", "O 173 (In2Ga) 3.00 3.27 3.27 3.04 3.47 0.10", "O 169 (InGa2) 3.03 5.70 5.60 5.27 5.78 0.31", "O 174 (In2Ga) 3.03 4.91 5.57 5.27 5.75 0.31", "In 18 (6 O) 3.28 -175 190 188 199 0.95", "In 1 (7 O) 3.31 -187 -161 -160 -169 0.48", "Ga 53 (5 O) 3.45 -19.0 -18.2 -18.3 -18.9 0.58", "O 84 (InGa2) 3.57 6.09 6.07 5.62 6.31 0.35", "O 73 (InGa2) 3.58 3.96 4.50 4.18 4.73 0.48", "O 79 (In3Ga) 3.58 -2.48 2.15 2.05 2.23 0.96", "O 154 (In3Ga) 3.65 -2.46 -3.13 -2.99 -3.23 0.41", "Ga 37 (4 O) 3.70 -11.2 12.5 12.5 12.9 0.90", "In 4 (5 O) 3.72 237 245 242 257 0.05", "O 94 (InGa2) 3.88 5.84 5.89 5.53 6.10 0.42"]}, "run_times": ["r²SCAN ground state, with core levels and field gradients, in VASP, 2 runs (180 to 181 atoms): 421 to 800 s each on 16 vCPUs (AMD EPYC).", "LAK ground state, with core levels and field gradients, in VASP (181 atoms): 1,380 s on 16 vCPUs (AMD EPYC).", "HSE06 ground state, with core levels and field gradients, in VASP (181 atoms): 5,106 s on 16 vCPUs (AMD EPYC)."]}